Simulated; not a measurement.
{"formula": "NaCuSe2", "space_group": "Pnnm", "property": "band gap", "method": {"name": "HSE06, without phonons or spin–orbit coupling, but for the values that name the coupling", "program": "dft", "known_error": "In our tests on 80 compounds of Cu or Ag, HSE06 missed the measured gap by 0.35 eV on average, and was usually too narrow."}, "notes": ["HSE06's band edges were sought on its k-mesh, at points where the ground state's bands lie at or near their edges, and where its own levels pointed to a narrower gap. So a place that symmetry doesn't fix is usually taken from those bands, and is only rough.", "Coordinates of k are in the reciprocal axes of the conventional cell."], "structure": {"cell": {"a": 6.753, "b": 7.559, "c": 3.543}, "sites": [["Na", "2a", 0, 0, 0], ["Cu", "2d", 0, 0.5, 0.5], ["Se", "4g", 0.168, 0.3634, 0]], "relaxed_in": "r²SCAN", "starting_structure": "a calculated one, made by putting other elements into a structure from the Materials Project or the Crystallography Open Database and relaxing it with the learned potential PET-OMat"}, "values": {"band_gap_eV": 0.93, "gap_type": "indirect", "valence_top_at": "Γ", "conduction_bottom_at": "near k = (0.33, 0.06, 0.21)", "least_direct_gap_eV": 1.48, "least_direct_gap_at": "near k = (0, 0.33, 0.17)", "band_gap_with_spin_orbit_eV": 0.83}, "ground_state": {"method": "r²SCAN", "program": "dft", "energy_above_hull_meV_per_atom": 11, "band_gap_eV": 0.7, "magnetic_order": "none"}, "notes_on_the_results": {"notes": ["The gap with spin–orbit coupling is HSE06's, less the 0.10 eV that the coupling takes from the gap in r²SCAN on this structure."]}, "run_times": {"this_property": ["HSE06 single point with band energies (8 atoms, 108 k-points, bands at 9 k-points): 24 s on 16 vCPUs (Intel Xeon).", "HSE06 single point (8 atoms, 108 k-points): 62 s on 16 vCPUs (Intel Xeon).", "r²SCAN+SOC single point with band energies (8 atoms, 84 k-points, with a search for the band edges over many further k-points): 11 s on 16 vCPUs (Intel Xeon).", "Together these used 26 vCPU-minutes.", "Of these, the runs added for a study of the band edges with spin–orbit coupling (methods run: r²SCAN+SOC) used 2.9 vCPU-minutes.", "A calculation may also rest on runs that weren't added for it."]}}